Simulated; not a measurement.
{"formula": "NaSb", "space_group": "P2_1/c", "property": "the gap in a hybrid made for molecules, with unscreened exchange at long range", "method": {"name": "a long-range corrected hybrid, starting from the crystal as relaxed in r²SCAN+rVV10", "program": "dft", "settings": {"hybrid": "LC-wPBE"}, "run_in": "LC-ωPBE", "as_run": ["The DFT code calculated the crystal as relaxed in r²SCAN+rVV10, with no atom moved, in LC-ωPBE, which has no exact exchange at short range and 100% at long range, on PBE."], "in_general": "CAM-B3LYP (Yanai et al., 2004) and LC-ωPBE (Vydrov and Scuseria, 2006) lack a crystal's screening. Spin–orbit coupling and zero-point motion are left out. Allowing for those, in our tests CAM-B3LYP's gaps were 1 to 3 eV too wide in semiconductors and main-group oxides, and LC-ωPBE's 4 to 5, reaching 5 and 7 with partly filled d shells. CAM-B3LYP was within about 1 eV in alkali halides and alkaline-earth fluorides. The DFT code gives the levels and the moments. Our own scripts find the band edges, taking levels between the k-mesh's points from a like hybrid of shorter range."}, "notes": ["The DFT code calculated the crystal as relaxed in r²SCAN+rVV10, with no atom moved, in LC-ωPBE, which has no exact exchange at short range and 100% at long range, on PBE."], "structure": {"cell": {"a": 6.731, "b": 6.299, "c": 12.37, "beta": 117.12}, "sites": [["Na", "4e", 0.23, 0.0999, 0.3263], ["Na", "4e", 0.233, 0.6625, 0.5404], ["Sb", "4e", 0.2911, 0.1617, 0.6036], ["Sb", "4e", 0.3049, 0.598, 0.2966]], "relaxed_in": "r²SCAN+rVV10", "starting_structure": "a measured one from the Crystallography Open Database"}, "values": {"band_gap_by_LC-ωPBE_in_eV": 4.96}, "notes_on_the_results": {"notes": ["Band gap (LC-ωPBE): 4.96 eV, indirect, from a point near k = (0.45, 0.39, 0.03) to a point near k = (0.26, 0, −0.06). The least direct gap is 5.13 eV, at a point near k = (0.5, 0.39, −0.03). r²SCAN+rVV10's own gap is 0.69 eV, and its least direct gap is 0.88 eV. Here k is in the reciprocal axes of the conventional cell."]}, "run_times": {"this_calculation": ["LC-ωPBE single point (16 atoms, 36 k-points): 75 s on 32 vCPUs (AMD EPYC).", "The DFT code, double-range-separated hybrid single point with band energies (16 atoms, 36 k-points, bands at 8 k-points): 2.0 min on 32 vCPUs (AMD EPYC).", "Together these used 1.7 vCPU-hours."]}}